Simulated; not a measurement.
{"material": "Al0.67Sc0.33N with Si on 6.25% of the cation sites and compensating vacancies on 2.08% of the cation sites, stress-free", "series": ["Wurtzites with 3 Si on cation sites and 1 cation vacancy, in a cell of 48 formula units, stress-free: the host changes", "Al0.67Sc0.33N with 3 X on cation sites and 1 cation vacancy, in a cell of 48 formula units, stress-free: the element X changes", "Al0.67Sc0.33N with 3n Si on cation sites and n cation vacancies, in a cell of 48 formula units, stress-free: the number n changes"], "method": "Plane-wave PAW DFT in our DFT code, with static nuclei, in a neutral periodic cell of 48 formula units, Al28Sc16Si3N48. Structures were searched with the learned potential PET-MAD, which also proposed the steps, and relaxed on r²SCAN+rVV10's forces at the k-point (¼, ¼, ¼). Values in r²SCAN, PBEsol and LDA are each relaxed again in that functional, on its own lattice, and HSE06's are single points on the r²SCAN+rVV10 structures. Energies, gaps and charges are taken on four k-points that include Γ, after a search for lower electronic states, which also tries spin in the main method, and in the others if the gap is narrow. A gap is between the last filled and the first empty level there, a defect's included. The smooth cutoff is centred at 570 eV, or 510 eV in HSE06. The cell's size and c/a are free, and it keeps its hexagonal shape. The cations are in one fixed quasi-random arrangement. Coordinations are Hoppe's effective ones, with their weighted bond lengths. The dopants' and vacancies' sites aren't searched again in the reversed state, so it can differ in energy. Uniform reversal is a climbing elastic band on which the columns of atoms along c are held in step. The atoms are otherwise free. A barrier is its top over the starting state. That top wasn't tested for a second unstable direction, so a lower way may lie beside it. The polarisation is half the charge that a reversal moves along c, by Berry phases. Those phases, and the images' and the reversed state's energies, are at (¼, ¼, ¼). The steepest slope is the field along c at which the band's own path would run downhill throughout. Nothing is relaxed in a field, so it only estimates the intrinsic coercive field. Real films switch by nuclei and moving walls, at lower fields. The free path holds no atoms, and its barrier depends on the cell's size. It was searched with PET-MAD, on which its way between the saddles rests. The other methods have only the saddle that is highest in the main one.", "known_errors": ["The checks against measurements give mean differences, for r²SCAN+rVV10 unless another method is named. Our marks were set beforehand. A value's is in brackets, and changes between compositions or stresses have to be within 50% of their size, with 80% going the right way.", "The polarisation, against the remanent one of AlScN, AlBN, AlYN, AlGdN, GaScN and ZnMgO films: 7% off on 15 values (mark 10%); the changes are 37% off; 6 of 6 go the right way. This met our marks.", "The steepest slope of a uniform reversal's energy against its polarisation, in stress-free cells, against alloy films' coercive fields: 4.0 times as large on 9 values (mark 50%). This missed our marks. In clamped AlScN it's 6 times. Films switch by nuclei and moving walls.", "That slope's relative changes, against those of coercive fields: the changes are 39% off; 12 of 14 go the right way. This met our marks.", "Barriers have no measured values. Other dopants weren't checked, nor the effects of vacancies.", "VASP's r²SCAN+rVV10 differs by 1% on 6 barriers (of 228 meV per formula unit on average).", "In undoped crystals, on 24 barriers (of 409 meV per formula unit on average), the differences from the RPA are 3% for r²SCAN+rVV10, 4% for r²SCAN, 8% for PBEsol, 4% for LDA and 2% for HSE06.", "The free path is searched twice, the second time harder, and the lower sound one is kept. ", "Our DFT code warns that the Berry phases' mesh is coarse, but 2×2×4 k-points changed 7 polarisations by 0.2% at most.", "Another quasi-random arrangement of the dopants changed 12 uniform barriers by 4% on average, and 19 meV per formula unit at most."], "starting_state": {"r²SCAN+rVV10": {"a_A": 3.247, "c_A": 5.016, "c_over_a": 1.545, "mean_u": 0.3948, "least_and_most_buckling_of_a_column_A": [0.04, 0.73], "volume_per_cation_site_A3": 22.9, "by_element": {"Al": {"coordination": 3.9, "bond_A": 1.902, "bader_charge_e": 2.49}, "Sc": {"coordination": 4.0, "bond_A": 2.077, "bader_charge_e": 1.88}, "Si": {"coordination": 3.9, "bond_A": 1.768, "bader_charge_e": 3.14}, "N": {"coordination": 3.6, "bond_A": 1.925, "bader_charge_e": -2.28}}}, "gap_eV": {"r²SCAN+rVV10": 2.87, "HSE06": 3.7}}, "uniform_reversal": {"by the layered hexagonal structure": {"motion": "Each buckled layer flattens, and buckles the other way.", "barrier_meV_per_formula_unit": {"r²SCAN+rVV10": 112.9, "r²SCAN": 123.4, "PBEsol": 77.7, "LDA": 69.8, "HSE06": 112.7}, "polarisation_uC_per_cm2": {"r²SCAN+rVV10": 112.0, "r²SCAN": 112.7, "PBEsol": 110.5, "LDA": 110.9}, "steepest_slope_as_a_field_there_and_back_MV_per_cm": {"r²SCAN+rVV10": [14.4, 17.3], "r²SCAN": [15.4, 18.3], "PBEsol": [10.7, 13.2], "LDA": [10.0, 12.6]}, "reversed_state's_energy_meV_per_formula_unit": {"r²SCAN+rVV10": -3.2, "r²SCAN": -3.0, "PBEsol": -3.1, "LDA": -3.3}, "r²SCAN+rVV10": {"anions'_mean_travel_against_the_cations_A": 1.062, "effective_charge_of_an_anion_over_that_travel_e": -3.01, "images": {"charge_switched_uC_per_cm2": [0.0, 6.7, 15.6, 28.0, 45.7, 70.5, 100.9, 136.8, 169.0, 191.6, 206.8, 217.1, 224.0], "energy_meV_per_formula_unit": [0.0, 6.2, 23.0, 48.3, 77.5, 99.9, 108.5, 112.3, 99.2, 63.9, 27.6, 4.2, -3.2], "largest_force_left_eV_per_A": 0.04}}, "top": {"r²SCAN+rVV10": {"a_A": 3.398, "c_A": 4.349, "c_over_a": 1.28, "mean_u": 0.5208, "least_and_most_buckling_of_a_column_A": [-0.13, -0.02], "volume_per_cation_site_A3": 21.75, "by_element": {"Al": {"coordination": 4.3, "bond_A": 1.956, "bader_charge_e": 2.51}, "Sc": {"coordination": 4.7, "bond_A": 2.1, "bader_charge_e": 1.88}, "Si": {"coordination": 3.7, "bond_A": 1.798, "bader_charge_e": 3.11}, "N": {"coordination": 4.1, "bond_A": 1.979, "bader_charge_e": -2.28}}}, "gap_eV": {"r²SCAN+rVV10": 1.88, "HSE06": 2.72}}}}, "lowest_free_path_found": {"search": "PET-MAD relaxed 10 paths, towards 1 reversed state. The one that was kept, by its r²SCAN+rVV10 top, began as the route by the layered hexagonal structure, taken as a moving front. It has 15 high summits in PET-MAD, of which r²SCAN+rVV10 refined 1.", "barrier_meV_per_formula_unit": {"r²SCAN+rVV10": 64.5, "r²SCAN": 66.0, "PBEsol": 55.9, "LDA": 52.8, "HSE06": 63.9}, "r²SCAN+rVV10": {"barrier_eV_per_cell": 3.1, "barrier_over_the_lowest_uniform_one": 0.57, "columns_at_the_top": {"under a fifth of the way": 6, "on their way": 5, "over four fifths of the way": 13}}, "top": {"r²SCAN+rVV10": {"a_A": 3.298, "c_A": 4.825, "c_over_a": 1.463, "mean_u": 0.5292, "least_and_most_buckling_of_a_column_A": [-0.53, 0.57], "volume_per_cation_site_A3": 22.72, "by_element": {"Al": {"coordination": 3.9, "bond_A": 1.903, "bader_charge_e": 2.5}, "Sc": {"coordination": 4.1, "bond_A": 2.091, "bader_charge_e": 1.89}, "Si": {"coordination": 3.6, "bond_A": 1.757, "bader_charge_e": 3.11}, "N": {"coordination": 3.5, "bond_A": 1.926, "bader_charge_e": -2.28}}}, "gap_eV": {"r²SCAN+rVV10": 2.62, "HSE06": 3.49}}}, "changes": {"from": "AlN with Sc on 33.3% of the cation sites, stress-free", "the barrier to uniform reversal by the layered hexagonal structure, in meV per formula unit": {"r²SCAN+rVV10": 31.1, "r²SCAN": 32.2, "PBEsol": 25.0, "LDA": 23.8, "HSE06": 32.4, "methods_agree_on_the_sign": "yes"}, "the barrier on the lowest free path found, in meV per formula unit": {"r²SCAN+rVV10": 4.5, "r²SCAN": 7.9, "PBEsol": -1.0, "LDA": -4.0, "HSE06": 7.0, "methods_agree_on_the_sign": "no"}, "the polarisation that reverses by the layered hexagonal structure, in μC/cm²": {"r²SCAN+rVV10": 1.5, "r²SCAN": 1.4, "PBEsol": 2.1, "LDA": 2.3, "methods_agree_on_the_sign": "yes"}}, "r²SCAN+rVV10_structure_at_the_top_by_the_layered_hexagonal_structure": {"cell_A": [[10.195, 0.0, 0.0], [0.0, 11.772, 0.0], [0.0, 0.0, 8.698]], "fractional_positions": {"Al": "0.9975 0.0110 0.9620; 0.1611 0.2489 0.9651; 0.9976 0.1627 0.2174; 0.9948 0.0071 0.4725; 0.1584 0.2471 0.4692; 0.9949 0.1732 0.7175; 0.1610 0.4127 0.7118; 0.1564 0.9239 0.2199; 0.9951 0.5018 0.4678; 0.9915 0.6670 0.7158; 0.1590 0.9224 0.7141; 0.3289 0.1614 0.2202; 0.5054 0.2484 0.4533; 0.3390 0.4980 0.9735; 0.5068 0.7423 0.9594; 0.5066 0.9169 0.2195; 0.5095 0.7512 0.4733; 0.5104 0.9122 0.7162; 0.8307 0.2526 0.9678; 0.6712 0.1574 0.2256; 0.6731 0.9983 0.4692; 0.8322 0.2448 0.4673; 0.6693 0.1676 0.7138; 0.8422 0.9207 0.2248; 0.6591 0.4933 0.4335; 0.8343 0.7511 0.4720; 0.6762 0.6598 0.7085; 0.8369 0.9204 0.7098", "Sc": "0.1646 0.4131 0.2189; 0.9933 0.4952 0.9624; 0.1623 0.7571 0.9644; 0.1577 0.7526 0.4710; 0.3350 0.9960 0.9706; 0.5035 0.2616 0.0042; 0.3378 0.9988 0.4697; 0.3345 0.1714 0.7219; 0.5141 0.4152 0.7225; 0.3362 0.6705 0.2166; 0.3435 0.4895 0.4549; 0.3365 0.6648 0.7177; 0.6729 0.0019 0.9690; 0.8350 0.4110 0.2306; 0.8278 0.7549 0.9616; 0.6712 0.6700 0.2265", "Si": "0.9969 0.6734 0.2144; 0.8303 0.4185 0.7038; 0.6613 0.4977 0.9962", "N": "0.9981 0.0049 0.2332; 0.1605 0.2344 0.2322; 0.9940 0.1678 0.4860; 0.1494 0.4109 0.4793; 0.9961 0.0073 0.7256; 0.1517 0.2541 0.7275; 0.9940 0.1732 0.9728; 0.1703 0.4107 0.9713; 0.9963 0.5255 0.2334; 0.1417 0.7552 0.2259; 0.9858 0.6603 0.4825; 0.1521 0.9265 0.4791; 0.9854 0.4948 0.7184; 0.1496 0.7562 0.7254; 0.9943 0.6655 0.9768; 0.1513 0.9291 0.9800; 0.3326 0.9915 0.2277; 0.5021 0.2170 0.2356; 0.3297 0.1772 0.4754; 0.5180 0.4066 0.4826; 0.3356 0.9855 0.7266; 0.5130 0.2428 0.7297; 0.3217 0.1717 0.9851; 0.5108 0.4363 0.9668; 0.3282 0.5013 0.2207; 0.5061 0.7616 0.2347; 0.3436 0.6738 0.4765; 0.5177 0.9117 0.4838; 0.3217 0.4909 0.7334; 0.5208 0.7484 0.7241; 0.3423 0.6666 0.9726; 0.5084 0.9003 0.9767; 0.6736 0.9943 0.2363; 0.8349 0.2355 0.2351; 0.6725 0.1625 0.4817; 0.8299 0.4147 0.4798; 0.6743 0.0013 0.7213; 0.8320 0.2654 0.7246; 0.6789 0.1725 0.9820; 0.8124 0.4139 0.9754; 0.6710 0.4994 0.2171; 0.8546 0.7561 0.2357; 0.6715 0.6601 0.4776; 0.8374 0.9161 0.4777; 0.6958 0.5024 0.7392; 0.8323 0.7537 0.7188; 0.6613 0.6499 0.9747; 0.8485 0.9242 0.9813"}}, "run_times": ["one route's r²SCAN+rVV10 relaxations and elastic bands in our DFT code, with starts and steps from PET-MAD (95 atoms): 609 s on 8 vCPUs (AMD EPYC).", "a search for paths with PET-MAD, and its r²SCAN+rVV10 saddles in our DFT code, 2 runs (95 atoms): 4,623 to 13,909 s each on 8 vCPUs (Intel Xeon).", "r²SCAN+rVV10 single points in our DFT code, with a search for lower electronic states and Bader charges (95 atoms): 661 s on 8 vCPUs (AMD EPYC).", "the phases, bands and saddle relaxed again in r²SCAN, in our DFT code, with steps from PET-MAD (95 atoms): 499 s on 8 vCPUs (Intel Xeon).", "r²SCAN single points in our DFT code, with a search for lower electronic states (95 atoms): 268 s on 8 vCPUs (Intel Xeon).", "the phases, bands and saddle relaxed again in PBEsol, in our DFT code, with steps from PET-MAD (95 atoms): 764 s on 8 vCPUs (Intel Xeon).", "PBEsol single points in our DFT code, with a search for lower electronic states (95 atoms): 66 s on 8 vCPUs (Intel Xeon).", "the phases, bands and saddle relaxed again in LDA, in our DFT code, with steps from PET-MAD (95 atoms): 358 s on 8 vCPUs (Intel Xeon).", "LDA single points in our DFT code, with a search for lower electronic states (95 atoms): 190 s on 8 vCPUs (Intel Xeon).", "HSE06 single points in our DFT code, with a search for lower electronic states (95 atoms): 968 s on 16 vCPUs (Intel Xeon).", "r²SCAN+rVV10 single points in our DFT code, with a search for lower electronic states and Berry phases (95 atoms): 1,359 s on 8 vCPUs (Intel Xeon).", "r²SCAN single points in our DFT code, with a search for lower electronic states and Berry phases (95 atoms): 348 s on 8 vCPUs (AMD EPYC).", "PBEsol single points in our DFT code, with a search for lower electronic states and Berry phases (95 atoms): 111 s on 8 vCPUs (Intel Xeon).", "LDA single points in our DFT code, with a search for lower electronic states and Berry phases (95 atoms): 201 s on 8 vCPUs (Intel Xeon)."]}